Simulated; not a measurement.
{"formula": "Cr2AlC", "space_group": "P6_3/mmc", "property": "electron–phonon coupling and superconductivity", "method": {"name": "An attempt at harmonic phonons and their coupling to the electrons by linear response in r²SCAN, without spin–orbit coupling, and then at the isotropic Eliashberg equations, with an assumed μ* of 0.13, the conventional value (arXiv:cond-mat/9604124), which we take at the phonons' root mean square energy", "program": "dft", "known_error": "In our tests on 39 superconductors it gave 0.3 to 5.5 times the measured transition temperature, and typically 1.3 times, on 20 its λ was typically 1.5 times the value inferred from experiment, and a few metals that hardly superconduct, or don't, got transitions of up to 12 K."}, "notes": ["The remaining notes are on the crystal's structure and ground state.", "r²SCAN can give a metal moments that are too large, or that the real one lacks, and can choose the wrong order."], "caution": "Some of these results are doubtful; see the notes after them.", "structure": {"cell": {"a": 2.852, "c": 12.795}, "sites": [["Cr", "4f", "1/3", "2/3", 0.5857], ["Al", "2c", "1/3", "2/3", 0.25], ["C", "2a", 0, 0, 0]], "relaxed_in": "r²SCAN", "starting_structure": "a calculated one from the Materials Project"}, "values": {"electron_phonon_coupling_lambda": null, "superconducting_temperature_K": null}, "measured": ["The measured resistivity is 74 μΩ cm, at room temperature (quoted on the web site research.coe.drexel.edu).", "The measured Sommerfeld coefficient is 17.15 mJ/K² per mole of formula units, on a polycrystal (quoted by Champagne et al., The Journal of Physical Chemistry C, 2020).", "A measured resistivity includes scattering by defects, and in a magnet by spins.", "A measured coefficient includes the enhancement of the electrons' mass by phonons and by spin fluctuations."], "ground_state": {"method": "r²SCAN", "program": "dft", "energy_above_hull_meV_per_atom": 0, "magnetic_order": "antiferromagnetic"}, "notes_on_the_results": {"notes": ["No value is given. The ground state has moments, which a run in PBEsol didn't keep, and this calculation is of the crystal without them.", "The run's numbers follow all the same. They may be far off.", "The DFT code relaxed the crystal again in r²SCAN, where its volume is 3.3% smaller. Linear response gave its harmonic phonons and their coupling to the electrons, on a mesh that stands for a supercell 11 Å wide. The electrons' smearing of 0.4 eV, with which the phonons were calculated, can hide a weak charge-density wave.", "Coupling: λ = 0.23, with 0.66 states per eV per atom at r²SCAN's Fermi level. The phonons that couple have a logarithmic mean of 35.8 meV and a root mean square of 44.2 meV, so λ⟨ω²⟩ = 442 meV². That product goes inversely as the mass of the atoms that move, so it weighs light atoms most, and compares the strength of scattering only between crystals of like masses. The highest phonon is 93.5 meV.", "Phonons under 33.7 meV give half of λ. By wavevector, the 38% of the zone that couples most strongly gives half. The three lowest of the 24 branches give 25%. By the atoms that move, Cr gives 0.13, Al gives 0.06 and C gives 0.03.", "Transition: the isotropic Eliashberg equations give none down to 0.1 K with an assumed repulsion of μ* = 0.13, or even 0.10.", "The coupling makes the electrons 1 + λ = 1.23 times as heavy, and with that their heat capacity over the temperature is γ = 7.63 mJ/(mol K²) per formula unit. The bands alone give a plasma energy of E = 4.0 eV and a Fermi speed of v = 0.32 × 10⁶ m/s, in the mean over directions. With no isotropic transition, no gap, penetration depth or coherence length is given.", "With an eighth of the points on the mesh for the Fermi surface, λ comes out 2% higher. The full mesh's density of states is within 3% of the converged one. The phonons' own mesh wasn't refined. The phonons were calculated directly at only some of the wavevectors that would double the primitive cell, so an instability there could be missed. They are only interpolated at q = (0, 0, 0.5) and q = (0.5, 0, 0.5) in the reciprocal axes of the cell that is given.", "The remaining notes are on the crystal's structure and ground state.", "In its magnetic order, a distortion strains the crystal by up to 0.2% and shifts atoms by up to 0.04 Å, which is averaged out in the structure that is given."]}, "run_times": {"this_property": ["r²SCAN single point, 2 runs (8 atoms): 6 s (128 k-points) and 11 s (1,296 k-points) on 4 vCPUs (AMD EPYC).", "r²SCAN relaxation (8 atoms, 507 k-points, 6 steps): 12 s on 4 vCPUs (AMD EPYC).", "r²SCAN DFPT electron–phonon coupling with its ground state, Boltzmann resistivity and Eliashberg equations (8 atoms, 432 k-points, 16-point q-mesh, 8,192-point fine k- and q-mesh): 32 min on 16 vCPUs (AMD EPYC).", "Together these used 8.5 vCPU-hours."]}}